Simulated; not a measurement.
{"formula": "CaTiNi2", "space_group": "P4/mmm", "property": "electric field gradients and quadrupole couplings", "method": {"name": "r²SCAN", "program": "our DFT code", "known_error": "In our tests on 74 crystals, 83 quadrupole couplings of various elements lay typically 10% from the measured ones, and within 25% four times in five, though small ones can be far off."}, "notes": ["The gradients are for atoms at rest. Vzz is the tensor's principal value of largest size. A coupling is the size of eQVzz/h, for the isotope's tabulated quadrupole moment Q (Stone, IAEA, INDC(NDS)-0833, 2021).", "The gradient at Ni is less sure than the known error says. In our repeats of gradients over 0.3 × 10²¹ V/m² that passed our other checks, our DFT code's and VASP's sizes differed by over a quarter at 17 of 48 sites of Ni and 12 of 44 of Ir, against 4% of all others."], "caution": "Some of these results are doubtful; see the notes after them.", "values": {"sites": {"Ca": {"Vzz_1e21_V_per_m2": -4.9, "asymmetry": 0.0, "isotope": "43Ca", "quadrupole_coupling_size_MHz": 4.83, "highest_NQR_line_MHz": 1.04}, "Ti": {"Vzz_1e21_V_per_m2": 3.51, "asymmetry": 0.0, "Vzz_axis": "along c", "isotope": "49Ti", "quadrupole_coupling_size_MHz": 21.0, "highest_NQR_line_MHz": 4.5}, "Ni": {"Vzz_1e21_V_per_m2": -4.94, "asymmetry": 0.0, "isotope": "61Ni", "quadrupole_coupling_size_MHz": 19.3, "highest_NQR_line_MHz": 9.67}}}, "structure": {"cell": {"a": 3.089, "c": 6.818}, "sites": [["Ca", "1a", 0, 0, 0], ["Ti", "1b", 0, 0, 0.5], ["Ni", "2h", 0.5, 0.5, 0.3139]], "relaxed_in": "r²SCAN", "starting_structure": "a calculated one from the Alexandria database"}, "ground_state": {"method": "r²SCAN", "program": "our DFT code", "energy_above_hull_meV_per_atom": 131, "magnetic_order": "none"}, "notes_on_the_results": {"notes": ["At Ca and Ni, a coarser mesh of k-points may change the gradient by up to a quarter, or by 0.04 × 10²¹ V/m² where it is small."]}, "run_times": {"this_property": ["Our DFT code, r²SCAN single point with electric field gradients (4 atoms, 15,552 k-points): 26 s on 16 vCPUs (Intel Xeon).", "Our DFT code, r²SCAN single point with electric field gradients (4 atoms, 5,776 k-points): 39 s on 4 vCPUs (Intel Xeon).", "Together these used 9.5 vCPU-minutes."]}}